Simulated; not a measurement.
{"series": "the step X–H → bare X + H in a nearby bond (X is the site's own atom), at the dangling bonds in a stack of Si₃N₄ on Si(001)", "what_changes": "the site", "about": "These values are gathered from the members' own records, and the series may have further members that aren't given here. A pair of members is compared in the methods that have both. The methods disagree on it if two put it in opposite orders, each by more than any stated margin, and it's otherwise too close to tell if one is within that margin. Signs are counted likewise. A percentage is null where the mean size is within the margin. Agreement between methods doesn't show that they're right.", "quantities": [{"quantity": "the barrier from the start, in eV", "methods_and_checks": ["Plane-wave PAW DFT, with waves that fade out about a cutoff of 510 eV and end at 561, the one k-point (¼, ¼, ¼) and 0.01 eV of Gaussian smearing. A learned potential proposed each route, and r²SCAN and HSE06 each relaxed its ends and its elastic band, unless a member's note says otherwise. The other hybrids are single points on HSE06's path, and the other functionals on r²SCAN's. Each member has its own lowest route, so the partner atoms can differ, as well as what the series changes. A route has a start and an end. Each is this route's own local minimum, with the reactants or the products side by side, and their lowest form can lie well under it. Against 10 measured activation energies of H₂'s reaction with dangling bonds and of the H's loss, with zero-point terms, HSE06 was 0.35 eV off on average (16% of their size). That missed our marks, but beat predicting no change between like cases. The others' mean misses were: HISS 0.36 eV (17%), r²SCAN 0.39 eV (18%). At the Si and Ge of a channel, its barriers counted from H₂ in the gas were on average 0.33 eV too low (21%), and its energies to free an H atom 0.48 eV too high (18%). Some of the measured barriers count from H₂ dissolved in the oxide, which could move that first error by 0.1 eV (6%) either way. Those are all in Si, SiGe, SiC or SiO₂, and no other material's, passivant's or step's energy was checked."], "members": [{"member": "a dangling bond on N, backed by two Si, at H128, 0.1 Å into the amorphous Si₃N₄ from interface 1, Si(001) under Si₃N₄", "HSE06": 2.48, "HISS": 2.71, "r²SCAN": 2.32, "RPBE": 2.23}, {"member": "a dangling bond on N, backed by two Si, at H132, 0.1 Å into the Si from interface 2, Si(001) under Si₃N₄", "HSE06": 2.7, "HISS": 2.93, "r²SCAN": 2.56, "RPBE": 2.44}, {"member": "a dangling bond on N, backed by two Si, at H134, 1.6 Å into the amorphous Si₃N₄ from interface 1, Si(001) under Si₃N₄", "note": "In HSE06 and r²SCAN H254 ends on Si115 alone, and not midway in a bond. In r²SCAN another route's end, with the products placed otherwise, lies 0.89 eV under this one's, so the barrier from there is that much higher.", "HSE06": 2.4, "HISS": 2.61, "r²SCAN": 2.28, "RPBE": 2.14}, {"member": "a dangling bond on N, backed by two Si, at H146, 1.6 Å into the amorphous Si₃N₄ from interface 2, Si(001) under Si₃N₄", "note": "In HSE06 N145 doesn't end bare, but bonded to Si157 too.", "HSE06": 3.16, "HISS": 3.52, "r²SCAN": 2.99, "RPBE": 2.78}], "agreement": {"margin": 0.05, "all methods": {"on_each_member's_sign": {"agree": 4, "disagree": 0}, "on_each_pair's_order": {"agree": 5, "disagree": 0, "too_close_to_tell": 1}}, "HISS against HSE06": {"on_each_member's_sign": {"agree": 4, "disagree": 0}, "on_each_pair's_order": {"agree": 6, "disagree": 0}, "mean_difference": 0.257, "mean_absolute_difference_as_percent_of_the_mean_size": 9.6, "mean_absolute_difference_in_changes_between_members_as_percent_of_their_mean_size": 18.0}, "r²SCAN against HSE06": {"on_each_member's_sign": {"agree": 4, "disagree": 0}, "on_each_pair's_order": {"agree": 5, "disagree": 0, "too_close_to_tell": 1}, "mean_difference": -0.148, "mean_absolute_difference_as_percent_of_the_mean_size": 5.5, "mean_absolute_difference_in_changes_between_members_as_percent_of_their_mean_size": 6.8}, "RPBE against HSE06": {"on_each_member's_sign": {"agree": 4, "disagree": 0}, "on_each_pair's_order": {"agree": 6, "disagree": 0}, "mean_difference": -0.288, "mean_absolute_difference_as_percent_of_the_mean_size": 10.7, "mean_absolute_difference_in_changes_between_members_as_percent_of_their_mean_size": 15.6}}}, {"quantity": "the reverse barrier, in eV", "methods_and_checks": ["Plane-wave PAW DFT, with waves that fade out about a cutoff of 510 eV and end at 561, the one k-point (¼, ¼, ¼) and 0.01 eV of Gaussian smearing. A learned potential proposed each route, and r²SCAN and HSE06 each relaxed its ends and its elastic band, unless a member's note says otherwise. The other hybrids are single points on HSE06's path, and the other functionals on r²SCAN's. Each member has its own lowest route, so the partner atoms can differ, as well as what the series changes. A route has a start and an end. Each is this route's own local minimum, with the reactants or the products side by side, and their lowest form can lie well under it. Against 10 measured activation energies of H₂'s reaction with dangling bonds and of the H's loss, with zero-point terms, HSE06 was 0.35 eV off on average (16% of their size). That missed our marks, but beat predicting no change between like cases. The others' mean misses were: HISS 0.36 eV (17%), r²SCAN 0.39 eV (18%). At the Si and Ge of a channel, its barriers counted from H₂ in the gas were on average 0.33 eV too low (21%), and its energies to free an H atom 0.48 eV too high (18%). Some of the measured barriers count from H₂ dissolved in the oxide, which could move that first error by 0.1 eV (6%) either way. Those are all in Si, SiGe, SiC or SiO₂, and no other material's, passivant's or step's energy was checked."], "members": [{"member": "a dangling bond on N, backed by two Si, at H128, 0.1 Å into the amorphous Si₃N₄ from interface 1, Si(001) under Si₃N₄", "HSE06": 0.76, "HISS": 0.96, "r²SCAN": 0.74, "RPBE": 0.55}, {"member": "a dangling bond on N, backed by two Si, at H132, 0.1 Å into the Si from interface 2, Si(001) under Si₃N₄", "HSE06": 0.93, "HISS": 1.1, "r²SCAN": 0.91, "RPBE": 0.76}, {"member": "a dangling bond on N, backed by two Si, at H134, 1.6 Å into the amorphous Si₃N₄ from interface 1, Si(001) under Si₃N₄", "note": "In HSE06 and r²SCAN H254 ends on Si115 alone, and not midway in a bond. In r²SCAN another route's end, with the products placed otherwise, lies 0.89 eV under this one's, so the barrier from there is that much higher.", "HSE06": 0.59, "HISS": 0.71, "r²SCAN": 0.62, "RPBE": 0.51}, {"member": "a dangling bond on N, backed by two Si, at H146, 1.6 Å into the amorphous Si₃N₄ from interface 2, Si(001) under Si₃N₄", "note": "In HSE06 N145 doesn't end bare, but bonded to Si157 too.", "HSE06": 1.02, "HISS": 1.24, "r²SCAN": 0.94, "RPBE": 0.79}], "agreement": {"margin": 0.05, "all methods": {"on_each_member's_sign": {"agree": 4, "disagree": 0}, "on_each_pair's_order": {"agree": 4, "disagree": 0, "too_close_to_tell": 2}}, "HISS against HSE06": {"on_each_member's_sign": {"agree": 4, "disagree": 0}, "on_each_pair's_order": {"agree": 6, "disagree": 0}, "mean_difference": 0.177, "mean_absolute_difference_as_percent_of_the_mean_size": 21.5, "mean_absolute_difference_in_changes_between_members_as_percent_of_their_mean_size": 22.6}, "r²SCAN against HSE06": {"on_each_member's_sign": {"agree": 4, "disagree": 0}, "on_each_pair's_order": {"agree": 5, "disagree": 0, "too_close_to_tell": 1}, "mean_difference": -0.0225, "mean_absolute_difference_as_percent_of_the_mean_size": 4.5, "mean_absolute_difference_in_changes_between_members_as_percent_of_their_mean_size": 22.6}, "RPBE against HSE06": {"on_each_member's_sign": {"agree": 4, "disagree": 0}, "on_each_pair's_order": {"agree": 4, "disagree": 0, "too_close_to_tell": 2}, "mean_difference": -0.172, "mean_absolute_difference_as_percent_of_the_mean_size": 20.9, "mean_absolute_difference_in_changes_between_members_as_percent_of_their_mean_size": 33.6}}}, {"quantity": "the reaction energy, in eV", "methods_and_checks": ["Plane-wave PAW DFT, with waves that fade out about a cutoff of 510 eV and end at 561, the one k-point (¼, ¼, ¼) and 0.01 eV of Gaussian smearing. A learned potential proposed each route, and r²SCAN and HSE06 each relaxed its ends and its elastic band, unless a member's note says otherwise. The other hybrids are single points on HSE06's path, and the other functionals on r²SCAN's. Each member has its own lowest route, so the partner atoms can differ, as well as what the series changes. A route has a start and an end. Each is this route's own local minimum, with the reactants or the products side by side, and their lowest form can lie well under it. Against 10 measured activation energies of H₂'s reaction with dangling bonds and of the H's loss, with zero-point terms, HSE06 was 0.35 eV off on average (16% of their size). That missed our marks, but beat predicting no change between like cases. The others' mean misses were: HISS 0.36 eV (17%), r²SCAN 0.39 eV (18%). At the Si and Ge of a channel, its barriers counted from H₂ in the gas were on average 0.33 eV too low (21%), and its energies to free an H atom 0.48 eV too high (18%). Some of the measured barriers count from H₂ dissolved in the oxide, which could move that first error by 0.1 eV (6%) either way. Those are all in Si, SiGe, SiC or SiO₂, and no other material's, passivant's or step's energy was checked."], "members": [{"member": "a dangling bond on N, backed by two Si, at H128, 0.1 Å into the amorphous Si₃N₄ from interface 1, Si(001) under Si₃N₄", "HSE06": 1.72, "HISS": 1.74, "r²SCAN": 1.58, "RPBE": 1.68}, {"member": "a dangling bond on N, backed by two Si, at H132, 0.1 Å into the Si from interface 2, Si(001) under Si₃N₄", "HSE06": 1.77, "HISS": 1.83, "r²SCAN": 1.65, "RPBE": 1.68}, {"member": "a dangling bond on N, backed by two Si, at H134, 1.6 Å into the amorphous Si₃N₄ from interface 1, Si(001) under Si₃N₄", "note": "In HSE06 and r²SCAN H254 ends on Si115 alone, and not midway in a bond. In r²SCAN another route's end, with the products placed otherwise, lies 0.89 eV under this one's, so the barrier from there is that much higher.", "HSE06": 1.82, "HISS": 1.89, "r²SCAN": 1.65, "RPBE": 1.64}, {"member": "a dangling bond on N, backed by two Si, at H146, 1.6 Å into the amorphous Si₃N₄ from interface 2, Si(001) under Si₃N₄", "note": "In HSE06 N145 doesn't end bare, but bonded to Si157 too.", "HSE06": 2.14, "HISS": 2.27, "r²SCAN": 2.06, "RPBE": 1.99}], "agreement": {"margin": 0.05, "all methods": {"on_each_member's_sign": {"agree": 4, "disagree": 0}, "on_each_pair's_order": {"agree": 3, "disagree": 0, "too_close_to_tell": 3}}, "HISS against HSE06": {"on_each_member's_sign": {"agree": 4, "disagree": 0}, "on_each_pair's_order": {"agree": 4, "disagree": 0, "too_close_to_tell": 2}, "mean_difference": 0.07, "mean_absolute_difference_as_percent_of_the_mean_size": 3.8, "mean_absolute_difference_in_changes_between_members_as_percent_of_their_mean_size": 26.0}, "r²SCAN against HSE06": {"on_each_member's_sign": {"agree": 4, "disagree": 0}, "on_each_pair's_order": {"agree": 4, "disagree": 0, "too_close_to_tell": 2}, "mean_difference": -0.128, "mean_absolute_difference_as_percent_of_the_mean_size": 6.8, "mean_absolute_difference_in_changes_between_members_as_percent_of_their_mean_size": 22.1}, "RPBE against HSE06": {"on_each_member's_sign": {"agree": 4, "disagree": 0}, "on_each_pair's_order": {"agree": 3, "disagree": 0, "too_close_to_tell": 3}, "mean_difference": -0.115, "mean_absolute_difference_as_percent_of_the_mean_size": 6.2, "mean_absolute_difference_in_changes_between_members_as_percent_of_their_mean_size": 36.6}}}, {"quantity": "the top's height over the separated reactants, with the site neutral, any molecule in the gas and any carrier at the band edge of Si, in eV", "methods_and_checks": ["Plane-wave PAW DFT, with waves that fade out about a cutoff of 510 eV and end at 561, the one k-point (¼, ¼, ¼) and 0.01 eV of Gaussian smearing. A learned potential proposed each route, and r²SCAN and HSE06 each relaxed its ends and its elastic band, unless a member's note says otherwise. The other hybrids are single points on HSE06's path, and the other functionals on r²SCAN's. Each member has its own lowest route, so the partner atoms can differ, as well as what the series changes. A route has a start and an end. Each is this route's own local minimum, with the reactants or the products side by side, and their lowest form can lie well under it. Against 10 measured activation energies of H₂'s reaction with dangling bonds and of the H's loss, with zero-point terms, HSE06 was 0.35 eV off on average (16% of their size). That missed our marks, but beat predicting no change between like cases. The others' mean misses were: HISS 0.36 eV (17%), r²SCAN 0.39 eV (18%). At the Si and Ge of a channel, its barriers counted from H₂ in the gas were on average 0.33 eV too low (21%), and its energies to free an H atom 0.48 eV too high (18%). Some of the measured barriers count from H₂ dissolved in the oxide, which could move that first error by 0.1 eV (6%) either way. Those are all in Si, SiGe, SiC or SiO₂, and no other material's, passivant's or step's energy was checked."], "members": [{"member": "a dangling bond on N, backed by two Si, at H128, 0.1 Å into the amorphous Si₃N₄ from interface 1, Si(001) under Si₃N₄", "HSE06": 2.48, "HISS": 2.71, "r²SCAN": 2.32, "RPBE": 2.22}, {"member": "a dangling bond on N, backed by two Si, at H132, 0.1 Å into the Si from interface 2, Si(001) under Si₃N₄", "HSE06": 2.7, "HISS": 2.93, "r²SCAN": 2.56, "RPBE": 2.44}, {"member": "a dangling bond on N, backed by two Si, at H134, 1.6 Å into the amorphous Si₃N₄ from interface 1, Si(001) under Si₃N₄", "note": "In HSE06 and r²SCAN H254 ends on Si115 alone, and not midway in a bond. In r²SCAN another route's end, with the products placed otherwise, lies 0.89 eV under this one's, so the barrier from there is that much higher.", "HSE06": 2.4, "HISS": 2.61, "r²SCAN": 2.28, "RPBE": 2.15}, {"member": "a dangling bond on N, backed by two Si, at H146, 1.6 Å into the amorphous Si₃N₄ from interface 2, Si(001) under Si₃N₄", "note": "In HSE06 N145 doesn't end bare, but bonded to Si157 too.", "HSE06": 3.16, "HISS": 3.52, "r²SCAN": 2.99, "RPBE": 2.78}], "agreement": {"margin": 0.05, "all methods": {"on_each_member's_sign": {"agree": 4, "disagree": 0}, "on_each_pair's_order": {"agree": 5, "disagree": 0, "too_close_to_tell": 1}}, "HISS against HSE06": {"on_each_member's_sign": {"agree": 4, "disagree": 0}, "on_each_pair's_order": {"agree": 6, "disagree": 0}, "mean_difference": 0.257, "mean_absolute_difference_as_percent_of_the_mean_size": 9.6, "mean_absolute_difference_in_changes_between_members_as_percent_of_their_mean_size": 18.0}, "r²SCAN against HSE06": {"on_each_member's_sign": {"agree": 4, "disagree": 0}, "on_each_pair's_order": {"agree": 5, "disagree": 0, "too_close_to_tell": 1}, "mean_difference": -0.148, "mean_absolute_difference_as_percent_of_the_mean_size": 5.5, "mean_absolute_difference_in_changes_between_members_as_percent_of_their_mean_size": 6.8}, "RPBE against HSE06": {"on_each_member's_sign": {"agree": 4, "disagree": 0}, "on_each_pair's_order": {"agree": 6, "disagree": 0}, "mean_difference": -0.288, "mean_absolute_difference_as_percent_of_the_mean_size": 10.7, "mean_absolute_difference_in_changes_between_members_as_percent_of_their_mean_size": 15.6}}}]}